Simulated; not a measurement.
{"material": "amorphous Al₀.₇La₀.₃O₁.₅ on InGaAs₂", "family": "amorphous insulators on silicon, germanium and other cubic channels", "design": {"channel": "InGaAs2", "host": "Al", "guest": "La", "share": 0.3, "nitrogen": 0}, "what": "one periodic stack of amorphous Al₀.₇La₀.₃O₁.₅ and InGaAs₂(001), with two interfaces", "formula": "Al42Ga24In24La18As40O102", "method": "A stack is periodic, with two abrupt interfaces on InGaAs₂(001), and has no native oxide, interlayer, hydrogen or fixed charge. Both of the channel's faces end in Ga and In. The insulator has just enough extra anions to take the electrons of the faces' cut bonds. The channel is an unstrained, ordered cell of eight atoms, and not a random alloy. The insulator was melted and quenched between the faces by the learned potential PET-MAD, with every mass set to 25 u, under restraints that keep the channel whole, its back bonds free of anions, the anions apart and the film unpolarised. Then r²SCAN relaxed it for up to about eight steps at one k-point, with the channel's inner planes held, and lined up the two sides by the potentials at their atoms. The insulator's edges are medians over 6 cells of the glass alone, which PET-MAD quenched and r²SCAN relaxed. They are from PBE0 with 1/ε∞ of exact exchange, in one snapshot of PET-MAD's zero-point and 300 K vibrations. The channel's edges are HSE06's at r²SCAN's lattice, with the valence edge raised as spin–orbit coupling raises r²SCAN's. The code is our DFT code, but for the channel's lattice and spin–orbit shift and the glass's ε∞, which are VASP's.", "check_against_measurements": {"summary": "This method failed its check, against internal photoemission from one group on 12 channels and photoemission from seven groups on silicon. Between channels, a change in the insulator's conduction edge over the channel's valence edge was 0.68 eV off (root mean square), where 0.5 was allowed and predicting no change gives 0.70. A change of insulator was 0.69 eV off for electrons, against 0.64, and 0.87 for holes, against 0.92. Without silica, both were about twice as far off as predicting no change. Against internal photoemission, the conduction edges of insulators other than silica lay 0.5 eV too low on silicon, on average, and 0.5 eV too high on germanium. Barriers for holes were 0.7 eV too high on average, and Al₂O₃'s and HfO₂'s on silicon 0.9 to 2.3 eV too high. Nine of the alloy channels weren't compared, SiGe among them. The channel's gap, which the barrier for electrons subtracts, is unchecked, as are the density, the permittivity and the bonds.", "properties": {}}, "caveats": ["The potential feels no long-range field, and it sets where the ions near the interface end up, and so the interface's dipole. Melting eight pairs again in r²SCAN moved their mean barriers by up to 0.7 eV, and the standard errors leave that out.", "A stack has a gap if r²SCAN gives it over 0.3 eV at its one k-point. The others are averaged in, and the mean is unsound if they are the majority.", "By our own rule, a cell is partly crystallised if its cations' strongest Bragg peak is over half a perfect crystal's. Glassy ones have 0.15 to 0.4 of it, and some lie between.", "The hybrid's gaps of these glasses can miss those of real films by about 2 eV either way. Silica's is 9.9 eV against a measured 8.9 (Afanas'ev and Stesmans, 2000)."], "against_photoemission": "This very pair wasn't compared. In the check's Al₂O₃ on InGaAs₂, the insulator's conduction edge over the channel's valence edge is 0.27 eV below one group's measured value, and the barrier for holes is 1.33 eV above what follows from that group's gap of the insulator. This design may miss by another amount.", "this_stack": {"electron_barrier_ev": 3.223, "hole_barrier_ev": 2.742, "r2scan_gap_at_one_k_point_ev": 1.404}, "mean_of_all_stacks": {"electron_barrier_ev": 3.164, "hole_barrier_ev": 2.801, "percent_with_a_gap": 100.0}, "partly_crystallised": false, "strongest_bragg_peak_of_the_cations": 0.176, "mean_atom_of_the_channel_faces": {"bonds_to_insulator_anions": 2.062, "bonds_to_insulator_cations": 0.188, "bonds_along_the_face": 0.0, "share_with_under_four_bonds": 0.0}, "largest_force_left_ev_angstrom": 0.43, "quench_ps": 13.8, "structure_from_learned_potential": {"lattice_angstrom": [[11.782, 0.0, 0.0], [0.0, 11.782, 0.0], [0.0, 0.0, 32.509]], "sites_fractional": [["Ga", 0.0002, 0.0159, 0.4457], ["In", 0.2342, 0.2286, 0.4562], ["Ga", 0.0124, 0.5046, 0.4406], ["In", 0.2925, 0.777, 0.4513], ["Ga", 0.5255, 0.9841, 0.4511], ["In", 0.7899, 0.3203, 0.4767], ["Ga", 0.475, 0.4965, 0.4512], ["In", 0.7967, 0.7843, 0.4486], ["As", 0.1238, 0.3643, 0.4034], ["As", 0.3916, 0.1197, 0.4137], ["As", 0.124, 0.8783, 0.4092], ["As", 0.381, 0.6269, 0.4021], ["As", 0.625, 0.3771, 0.4176], ["As", 0.8732, 0.1496, 0.4107], ["As", 0.6358, 0.8762, 0.4022], ["As", 0.8942, 0.6348, 0.4027], ["Ga", 0.9963, 0.2478, 0.3612], ["In", 0.2546, 0.0045, 0.3627], ["Ga", 0.0106, 0.7585, 0.3603], ["In", 0.2474, 0.4986, 0.3594], ["Ga", 0.5051, 0.2515, 0.366], ["In", 0.7627, 0.0155, 0.361], ["Ga", 0.5057, 0.7528, 0.3606], ["In", 0.7481, 0.5003, 0.3639], ["As", 0.1151, 0.125, 0.3171], ["As", 0.385, 0.375, 0.3171], ["As", 0.1151, 0.625, 0.3171], ["As", 0.385, 0.875, 0.3171], ["As", 0.6151, 0.125, 0.3171], ["As", 0.885, 0.375, 0.3171], ["As", 0.6151, 0.625, 0.3171], ["As", 0.885, 0.875, 0.3171], ["Ga", 0.0, 0.0, 0.2718], ["In", 0.25, 0.25, 0.2718], ["Ga", 0.0, 0.5, 0.2718], ["In", 0.25, 0.75, 0.2718], ["Ga", 0.5, 0.0, 0.2718], ["In", 0.75, 0.25, 0.2718], ["Ga", 0.5, 0.5, 0.2718], ["In", 0.75, 0.75, 0.2718], ["As", 0.1151, 0.375, 0.2265], ["As", 0.385, 0.125, 0.2265], ["As", 0.1151, 0.875, 0.2265], ["As", 0.385, 0.625, 0.2265], ["As", 0.6151, 0.375, 0.2265], ["As", 0.885, 0.125, 0.2265], ["As", 0.6151, 0.875, 0.2265], ["As", 0.885, 0.625, 0.2265], ["Ga", 0.0, 0.25, 0.1812], ["In", 0.25, 0.0, 0.1812], ["Ga", 0.0, 0.75, 0.1812], ["In", 0.25, 0.5, 0.1812], ["Ga", 0.5, 0.25, 0.1812], ["In", 0.75, 0.0, 0.1812], ["Ga", 0.5, 0.75, 0.1812], ["In", 0.75, 0.5, 0.1812], ["As", 0.1151, 0.125, 0.1359], ["As", 0.385, 0.375, 0.1359], ["As", 0.1151, 0.625, 0.1359], ["As", 0.385, 0.875, 0.1359], ["As", 0.6151, 0.125, 0.1359], ["As", 0.885, 0.375, 0.1359], ["As", 0.6151, 0.625, 0.1359], ["As", 0.885, 0.875, 0.1359], ["Ga", 0.9979, 0.0013, 0.0927], ["In", 0.2503, 0.2512, 0.0888], ["Ga", 0.0002, 0.4992, 0.0908], ["In", 0.2465, 0.7538, 0.0902], ["Ga", 0.4991, 0.007, 0.0898], ["In", 0.7401, 0.2587, 0.0882], ["Ga", 0.4984, 0.5024, 0.0889], ["In", 0.753, 0.7503, 0.0895], ["As", 0.1088, 0.3757, 0.0453], ["As", 0.391, 0.1324, 0.04], ["As", 0.1118, 0.8829, 0.0474], ["As", 0.3826, 0.6311, 0.0431], ["As", 0.6064, 0.3836, 0.0366], ["As", 0.8824, 0.1278, 0.048], ["As", 0.6292, 0.8952, 0.0463], ["As", 0.8958, 0.6291, 0.0423], ["Ga", 0.0073, 0.2295, 0.0015], ["In", 0.228, 0.0274, 0.0029], ["Ga", 0.9923, 0.7739, 0.9977], ["In", 0.2458, 0.4972, 0.0002], ["Ga", 0.4573, 0.2846, 0.9892], ["In", 0.7805, 0.9962, 0.9961], ["Ga", 0.5222, 0.7583, 0.0084], ["In", 0.7502, 0.5227, 0.9967], ["O", 0.6033, 0.0721, 0.4892], ["La", 0.0242, 0.9494, 0.9196], ["O", 0.4297, 0.6474, 0.86], ["Al", 0.334, 0.835, 0.937], ["O", 0.2607, 0.5389, 0.8077], ["La", 0.0391, 0.5742, 0.823], ["O", 0.8154, 0.1949, 0.8755], ["O", 0.4444, 0.2967, 0.5797], ["O", 0.6805, 0.5825, 0.5671], ["O", 0.902, 0.7224, 0.8061], ["O", 0.8537, 0.4776, 0.6899], ["O", 0.3108, 0.493, 0.7249], ["O", 0.0662, 0.6031, 0.7484], ["O", 0.1366, 0.708, 0.5925], ["Al", 0.466, 0.0219, 0.6537], ["O", 0.6826, 0.3475, 0.5297], ["Al", 0.83, 0.2324, 0.9285], ["Al", 0.759, 0.6913, 0.5426], ["O", 0.6904, 0.0327, 0.8282], ["O", 0.6363, 0.6708, 0.9851], ["La", 0.6916, 0.4324, 0.7996], ["Al", 0.3559, 0.3974, 0.6062], ["O", 0.9011, 0.668, 0.527], ["O", 0.5581, 0.9127, 0.6364], ["Al", 0.8316, 0.7976, 0.6688], ["O", 0.6858, 0.7329, 0.4956], ["Al", 0.3729, 0.5357, 0.7717], ["Al", 0.6466, 0.1363, 0.7823], ["La", 0.2083, 0.9468, 0.6627], ["O", 0.719, 0.6993, 0.671], ["La", 0.5483, 0.7484, 0.729], ["O", 0.5978, 0.2527, 0.7456], ["O", 0.0965, 0.1024, 0.4797], ["O", 0.2258, 0.918, 0.9543], ["O", 0.1293, 0.3755, 0.8514], ["O", 0.8858, 0.4565, 0.8544], ["Al", 0.1517, 0.649, 0.9235], ["Al", 0.6151, 0.9249, 0.8033], ["Al", 0.6731, 0.0128, 0.6357], ["O", 0.5639, 0.2244, 0.8185], ["Al", 0.1118, 0.198, 0.7211], ["O", 0.2941, 0.1489, 0.9058], ["O", 0.5806, 0.1189, 0.6545], ["La", 0.1687, 0.3028, 0.9248], ["Al", 0.2688, 0.425, 0.8418], ["O", 0.0756, 0.1441, 0.8824], ["Al", 0.7316, 0.4398, 0.5714], ["O", 0.4701, 0.6064, 0.491], ["O", 0.1511, 0.5144, 0.9466], ["O", 0.6127, 0.0065, 0.903], ["O", 0.5191, 0.8339, 0.8247], ["O", 0.9711, 0.2226, 0.7168], ["O", 0.6081, 0.7542, 0.8994], ["O", 0.4227, 0.6763, 0.7675], ["O", 0.2419, 0.7789, 0.5115], ["O", 0.9078, 0.4484, 0.4796], ["O", 0.453, 0.8543, 0.4746], ["Al", 0.8447, 0.3592, 0.6573], ["O", 0.1687, 0.9418, 0.577], ["O", 0.0671, 0.1817, 0.5675], ["O", 0.7896, 0.9339, 0.6548], ["La", 0.1165, 0.4691, 0.7001], ["O", 0.1128, 0.1374, 0.9757], ["La", 0.2423, 0.4953, 0.5149], ["O", 0.5272, 0.5308, 0.9282], ["O", 0.3798, 0.1813, 0.7558], ["La", 0.3571, 0.9078, 0.5545], ["O", 0.8708, 0.9554, 0.8726], ["La", 0.5624, 0.7156, 0.6129], ["Al", 0.7635, 0.7003, 0.7921], ["La", 0.5883, 0.3054, 0.6762], ["O", 0.3999, 0.8941, 0.8921], ["O", 0.6512, 0.4271, 0.87], ["Al", 0.3974, 0.0302, 0.7506], ["Al", 0.7871, 0.4602, 0.8933], ["O", 0.2951, 0.9369, 0.7736], ["O", 0.9455, 0.965, 0.567], ["O", 0.8949, 0.2025, 0.5081], ["Al", 0.9642, 0.5294, 0.5226], ["O", 0.5125, 0.7872, 0.5503], ["Al", 0.8023, 0.6065, 0.7047], ["Al", 0.5594, 0.7077, 0.849], ["O", 0.1092, 0.7713, 0.6801], ["O", 0.3061, 0.6849, 0.9294], ["O", 0.5423, 0.0148, 0.7682], ["La", 0.0598, 0.801, 0.5348], ["Al", 0.2033, 0.0744, 0.8697], ["Al", 0.064, 0.0433, 0.5854], ["O", 0.0812, 0.581, 0.484], ["La", 0.5068, 0.248, 0.5125], ["O", 0.4954, 0.4425, 0.7735], ["O", 0.7251, 0.6079, 0.7505], ["O", 0.3279, 0.5279, 0.5798], ["O", 0.3225, 0.3506, 0.9768], ["Al", 0.3744, 0.5382, 0.6798], ["O", 0.0484, 0.0595, 0.7967], ["Al", 0.8366, 0.2233, 0.7358], ["La", 0.897, 0.936, 0.8019], ["O", 0.3621, 0.1215, 0.5359], ["Al", 0.3416, 0.1822, 0.5845], ["O", 0.1489, 0.3155, 0.5022], ["O", 0.7286, 0.3827, 0.6219], ["Al", 0.5338, 0.7375, 0.5011], ["La", 0.4641, 0.1447, 0.8768], ["Al", 0.2698, 0.2163, 0.7919], ["Al", 0.5934, 0.3907, 0.9179], ["Al", 0.8402, 0.907, 0.6002], ["La", 0.2988, 0.7983, 0.8343], ["Al", 0.0432, 0.7395, 0.7294], ["O", 0.954, 0.2856, 0.9516], ["O", 0.7415, 0.3578, 0.9344], ["O", 0.3276, 0.4456, 0.8903], ["O", 0.7528, 0.8123, 0.5734], ["O", 0.089, 0.0886, 0.6363], ["Al", 0.5386, 0.8833, 0.9133], ["La", 0.9813, 0.2464, 0.8281], ["Al", 0.1485, 0.9804, 0.7678], ["O", 0.2425, 0.2889, 0.6031], ["Al", 0.4759, 0.2917, 0.7796], ["O", 0.0701, 0.8543, 0.7613], ["Al", 0.0479, 0.7064, 0.636], ["O", 0.1625, 0.2792, 0.6788], ["La", 0.7834, 0.04, 0.5209], ["O", 0.7089, 0.8348, 0.7761], ["O", 0.8976, 0.8814, 0.9745], ["O", 0.4806, 0.6415, 0.6775], ["Al", 0.2698, 0.6499, 0.6078], ["O", 0.9005, 0.9154, 0.4768], ["O", 0.1634, 0.0559, 0.7205], ["O", 0.8783, 0.4646, 0.5644], ["O", 0.0609, 0.7441, 0.9482], ["O", 0.7803, 0.101, 0.7596], ["O", 0.7732, 0.2583, 0.6872], ["O", 0.2866, 0.1074, 0.827], ["O", 0.8354, 0.3191, 0.7787], ["O", 0.6716, 0.6366, 0.8272], ["O", 0.3851, 0.3813, 0.4768], ["O", 0.9287, 0.7956, 0.6264], ["O", 0.7426, 0.0351, 0.5893], ["Al", 0.0461, 0.2109, 0.5156], ["O", 0.795, 0.0902, 0.9417], ["O", 0.4716, 0.8395, 0.9618], ["O", 0.3545, 0.7718, 0.6111], ["Al", 0.7557, 0.0504, 0.8833], ["O", 0.7655, 0.5725, 0.9292], ["O", 0.1405, 0.6704, 0.8699], ["Al", 0.1085, 0.2409, 0.6288], ["O", 0.8999, 0.7298, 0.71], ["O", 0.248, 0.5728, 0.6535], ["Al", 0.3922, 0.5716, 0.9039], ["O", 0.3595, 0.0646, 0.619], ["O", 0.4285, 0.4202, 0.6521], ["O", 0.9833, 0.34, 0.6298], ["O", 0.1707, 0.9277, 0.8674], ["Al", 0.9941, 0.4667, 0.5995], ["O", 0.5173, 0.273, 0.9347], ["O", 0.3969, 0.9814, 0.6983], ["O", 0.0819, 0.4912, 0.557], ["O", 0.3519, 0.3219, 0.8156], ["O", 0.0126, 0.5642, 0.6394], ["Al", 0.6346, 0.6412, 0.9329], ["O", 0.1499, 0.2664, 0.7679]]}, "structure_after_r2scan": {"lattice_angstrom": [[11.782, 0.0, 0.0], [0.0, 11.782, 0.0], [0.0, 0.0, 32.509]], "sites_fractional": [["Ga", 0.9949, 0.0056, 0.4478], ["In", 0.226, 0.2213, 0.456], ["Ga", 0.0018, 0.4993, 0.4413], ["In", 0.2902, 0.7636, 0.453], ["Ga", 0.5181, 0.9747, 0.4546], ["In", 0.7843, 0.3025, 0.4771], ["Ga", 0.4708, 0.4827, 0.4537], ["In", 0.7888, 0.7778, 0.4515], ["As", 0.1184, 0.3618, 0.4047], ["As", 0.3881, 0.1141, 0.4153], ["As", 0.1221, 0.8703, 0.4108], ["As", 0.3824, 0.6187, 0.4032], ["As", 0.6222, 0.3703, 0.4184], ["As", 0.8726, 0.1436, 0.4117], ["As", 0.6302, 0.871, 0.4044], ["As", 0.8881, 0.6332, 0.4033], ["Ga", 0.9935, 0.2448, 0.3617], ["In", 0.2509, 0.0002, 0.3639], ["Ga", 0.0076, 0.7553, 0.3609], ["In", 0.2446, 0.4956, 0.3602], ["Ga", 0.5032, 0.2487, 0.3671], ["In", 0.7576, 0.0106, 0.3624], ["Ga", 0.5024, 0.7489, 0.3614], ["In", 0.7435, 0.4959, 0.3647], ["As", 0.1151, 0.125, 0.3171], ["As", 0.385, 0.375, 0.3171], ["As", 0.1151, 0.625, 0.3171], ["As", 0.385, 0.875, 0.3171], ["As", 0.6151, 0.125, 0.3171], ["As", 0.885, 0.375, 0.3171], ["As", 0.6151, 0.625, 0.3171], ["As", 0.885, 0.875, 0.3171], ["Ga", 0.0, 0.0, 0.2718], ["In", 0.25, 0.25, 0.2718], ["Ga", 0.0, 0.5, 0.2718], ["In", 0.25, 0.75, 0.2718], ["Ga", 0.5, 0.0, 0.2718], ["In", 0.75, 0.25, 0.2718], ["Ga", 0.5, 0.5, 0.2718], ["In", 0.75, 0.75, 0.2718], ["As", 0.1151, 0.375, 0.2265], ["As", 0.385, 0.125, 0.2265], ["As", 0.1151, 0.875, 0.2265], ["As", 0.385, 0.625, 0.2265], ["As", 0.6151, 0.375, 0.2265], ["As", 0.885, 0.125, 0.2265], ["As", 0.6151, 0.875, 0.2265], ["As", 0.885, 0.625, 0.2265], ["Ga", 0.0, 0.25, 0.1812], ["In", 0.25, 0.0, 0.1812], ["Ga", 0.0, 0.75, 0.1812], ["In", 0.25, 0.5, 0.1812], ["Ga", 0.5, 0.25, 0.1812], ["In", 0.75, 0.0, 0.1812], ["Ga", 0.5, 0.75, 0.1812], ["In", 0.75, 0.5, 0.1812], ["As", 0.1151, 0.125, 0.1359], ["As", 0.385, 0.375, 0.1359], ["As", 0.1151, 0.625, 0.1359], ["As", 0.385, 0.875, 0.1359], ["As", 0.6151, 0.125, 0.1359], ["As", 0.885, 0.375, 0.1359], ["As", 0.6151, 0.625, 0.1359], ["As", 0.885, 0.875, 0.1359], ["Ga", 0.9987, 0.9999, 0.0927], ["In", 0.2519, 0.2474, 0.0882], ["Ga", 0.0007, 0.4988, 0.0916], ["In", 0.2491, 0.7506, 0.0905], ["Ga", 0.502, 0.0025, 0.0896], ["In", 0.7423, 0.2555, 0.0882], ["Ga", 0.4997, 0.4984, 0.0886], ["In", 0.754, 0.7477, 0.0898], ["As", 0.1016, 0.3683, 0.0477], ["As", 0.3884, 0.1202, 0.0409], ["As", 0.1115, 0.8783, 0.0488], ["As", 0.3773, 0.6204, 0.0439], ["As", 0.6056, 0.3739, 0.0376], ["As", 0.8787, 0.1181, 0.0479], ["As", 0.6272, 0.8861, 0.0457], ["As", 0.8957, 0.625, 0.0439], ["Ga", 0.0041, 0.2217, 0.0026], ["In", 0.2264, 0.0143, 0.0011], ["Ga", 0.995, 0.7675, 0.9999], ["In", 0.2414, 0.4812, 0.0019], ["Ga", 0.454, 0.268, 0.9907], ["In", 0.7805, 0.9807, 0.9955], ["Ga", 0.5177, 0.7436, 0.0102], ["In", 0.7501, 0.5138, 0.0002], ["O", 0.5962, 0.0608, 0.4931], ["La", 0.0112, 0.9035, 0.9088], ["O", 0.432, 0.6158, 0.8616], ["Al", 0.3256, 0.8141, 0.9371], ["O", 0.2493, 0.535, 0.8131], ["La", 0.0172, 0.5604, 0.8252], ["O", 0.8055, 0.1717, 0.8753], ["O", 0.435, 0.2635, 0.5887], ["O", 0.6656, 0.5532, 0.5656], ["O", 0.8904, 0.715, 0.8033], ["O", 0.8608, 0.4493, 0.6925], ["O", 0.2963, 0.4727, 0.7298], ["O", 0.0564, 0.587, 0.7517], ["O", 0.1327, 0.6803, 0.5928], ["Al", 0.451, 0.9855, 0.6593], ["O", 0.675, 0.3153, 0.5319], ["Al", 0.8253, 0.2094, 0.9283], ["Al", 0.7467, 0.6667, 0.5446], ["O", 0.6634, 0.0172, 0.8306], ["O", 0.6305, 0.6528, 0.9878], ["La", 0.6826, 0.4081, 0.8008], ["Al", 0.3421, 0.366, 0.6121], ["O", 0.8893, 0.6487, 0.529], ["O", 0.5436, 0.8742, 0.6445], ["Al", 0.8215, 0.7627, 0.6677], ["O", 0.679, 0.72, 0.498], ["Al", 0.36, 0.5214, 0.7757], ["Al", 0.6145, 0.1176, 0.7832], ["La", 0.1843, 0.9249, 0.6755], ["O", 0.7159, 0.6579, 0.6701], ["La", 0.5092, 0.7522, 0.7279], ["O", 0.5787, 0.2397, 0.7467], ["O", 0.092, 0.0925, 0.4809], ["O", 0.2188, 0.8989, 0.9549], ["O", 0.1138, 0.3593, 0.8531], ["O", 0.8718, 0.435, 0.8547], ["Al", 0.1438, 0.6253, 0.9255], ["Al", 0.5979, 0.9039, 0.8045], ["Al", 0.6577, 0.9751, 0.6389], ["O", 0.537, 0.2085, 0.8196], ["Al", 0.0773, 0.1668, 0.7256], ["O", 0.2916, 0.1265, 0.9005], ["O", 0.5663, 0.0821, 0.6582], ["La", 0.168, 0.2812, 0.9249], ["Al", 0.2514, 0.411, 0.8427], ["O", 0.0673, 0.1168, 0.8867], ["Al", 0.7211, 0.4137, 0.5719], ["O", 0.4621, 0.595, 0.4925], ["O", 0.1451, 0.4917, 0.9487], ["O", 0.61, 0.9785, 0.9068], ["O", 0.513, 0.8085, 0.8291], ["O", 0.9449, 0.1097, 0.7301], ["O", 0.6024, 0.7271, 0.9023], ["O", 0.4006, 0.6655, 0.7704], ["O", 0.2377, 0.7438, 0.5126], ["O", 0.8979, 0.4354, 0.4791], ["O", 0.4462, 0.8436, 0.4781], ["Al", 0.8353, 0.3381, 0.6577], ["O", 0.1545, 0.915, 0.573], ["O", 0.0598, 0.1559, 0.5712], ["O", 0.7769, 0.9002, 0.6568], ["La", 0.1012, 0.4521, 0.7028], ["O", 0.1313, 0.1505, 0.9828], ["La", 0.2357, 0.4864, 0.5162], ["O", 0.5178, 0.5049, 0.9324], ["O", 0.3632, 0.1688, 0.7548], ["La", 0.3472, 0.8765, 0.5591], ["O", 0.8538, 0.9304, 0.8671], ["La", 0.5552, 0.6792, 0.615], ["Al", 0.7519, 0.6803, 0.7905], ["La", 0.5798, 0.2722, 0.6754], ["O", 0.396, 0.8713, 0.8935], ["O", 0.6395, 0.4086, 0.8721], ["Al", 0.3698, 0.0134, 0.755], ["Al", 0.7762, 0.4382, 0.8948], ["O", 0.2845, 0.9044, 0.779], ["O", 0.9302, 0.9423, 0.5691], ["O", 0.8944, 0.1933, 0.5115], ["Al", 0.9533, 0.5107, 0.5231], ["O", 0.508, 0.7665, 0.5532], ["Al", 0.7986, 0.5759, 0.7065], ["Al", 0.559, 0.6817, 0.8512], ["O", 0.1011, 0.7392, 0.6811], ["O", 0.2983, 0.6621, 0.9284], ["O", 0.513, 0.9953, 0.7733], ["La", 0.0526, 0.7752, 0.5337], ["Al", 0.1917, 0.0529, 0.8672], ["Al", 0.0535, 0.0137, 0.5869], ["O", 0.069, 0.5703, 0.4863], ["La", 0.4916, 0.2265, 0.5184], ["O", 0.4846, 0.432, 0.7781], ["O", 0.7319, 0.5706, 0.7538], ["O", 0.3175, 0.4929, 0.583], ["O", 0.3241, 0.3405, 0.9787], ["Al", 0.3639, 0.5117, 0.6846], ["O", 0.0313, 0.0287, 0.806], ["Al", 0.8179, 0.1792, 0.7376], ["La", 0.8749, 0.9268, 0.7914], ["O", 0.3601, 0.0902, 0.5438], ["Al", 0.3322, 0.1484, 0.5923], ["O", 0.1524, 0.2974, 0.5068], ["O", 0.7169, 0.3625, 0.6237], ["Al", 0.5271, 0.7249, 0.5031], ["La", 0.4682, 0.1126, 0.8794], ["Al", 0.244, 0.2078, 0.7868], ["Al", 0.5861, 0.3662, 0.9199], ["Al", 0.8269, 0.8786, 0.6015], ["La", 0.2977, 0.7613, 0.8344], ["Al", 0.0305, 0.7207, 0.7308], ["O", 0.949, 0.2647, 0.9517], ["O", 0.7343, 0.3314, 0.9345], ["O", 0.3167, 0.4221, 0.8908], ["O", 0.7385, 0.7729, 0.5815], ["O", 0.076, 0.0556, 0.6388], ["Al", 0.5333, 0.8562, 0.915], ["La", 0.9696, 0.2239, 0.8312], ["Al", 0.1419, 0.9634, 0.7777], ["O", 0.232, 0.2544, 0.6121], ["Al", 0.4552, 0.2817, 0.7801], ["O", 0.0612, 0.8492, 0.7553], ["Al", 0.0412, 0.6802, 0.6355], ["O", 0.1065, 0.2521, 0.6829], ["La", 0.7792, 0.0373, 0.5251], ["O", 0.6837, 0.8104, 0.7743], ["O", 0.9016, 0.8706, 0.9748], ["O", 0.4677, 0.617, 0.6821], ["Al", 0.2616, 0.6176, 0.6103], ["O", 0.8933, 0.9082, 0.4793], ["O", 0.1723, 0.0483, 0.7318], ["O", 0.8659, 0.4437, 0.5642], ["O", 0.0592, 0.7213, 0.9521], ["O", 0.7357, 0.0676, 0.7574], ["O", 0.7742, 0.2336, 0.6888], ["O", 0.2483, 0.0921, 0.8195], ["O", 0.8247, 0.2783, 0.7793], ["O", 0.6718, 0.6147, 0.8288], ["O", 0.3819, 0.369, 0.4802], ["O", 0.9245, 0.7717, 0.6273], ["O", 0.7229, 0.0008, 0.5915], ["Al", 0.0457, 0.1956, 0.5191], ["O", 0.7895, 0.0683, 0.941], ["O", 0.4623, 0.8174, 0.9634], ["O", 0.3517, 0.7341, 0.6127], ["Al", 0.7457, 0.0266, 0.8825], ["O", 0.7574, 0.5479, 0.9324], ["O", 0.1154, 0.6536, 0.8736], ["Al", 0.0869, 0.2111, 0.6297], ["O", 0.889, 0.7061, 0.7112], ["O", 0.2394, 0.541, 0.656], ["Al", 0.3867, 0.5446, 0.9053], ["O", 0.3421, 0.0292, 0.6263], ["O", 0.4172, 0.3917, 0.6579], ["O", 0.964, 0.3125, 0.6268], ["O", 0.1706, 0.9035, 0.8658], ["Al", 0.9825, 0.4415, 0.5988], ["O", 0.5114, 0.2478, 0.9368], ["O", 0.3836, 0.9449, 0.7046], ["O", 0.0702, 0.4675, 0.5567], ["O", 0.3237, 0.315, 0.8102], ["O", 0.0038, 0.5383, 0.6387], ["Al", 0.625, 0.6151, 0.9361], ["O", 0.1144, 0.2565, 0.7674]]}, "definitions": "The barrier for holes is the channel's valence edge less the insulator's, and that for electrons is the insulator's conduction edge less the channel's. By our own rule, the glass's valence edge passes over one filled level for every 20 anions, which in oxides usually puts it 0.2 to 0.7 eV under the highest, and with nitrogen can put it further. Its conduction edge passes over up to as many empty levels that are spread over fewer than ten atoms.", "run_times": ["r²SCAN and HSE06 on the channel's crystal in our DFT code (8 atoms): 279 s on 16 vCPUs (AMD EPYC).", "melt, quench and vibrations of the glass with PET-MAD, 6 runs (110 atoms): 1,191 to 2,491 s each on 4 vCPUs (AMD EPYC, Intel Xeon).", "r²SCAN relaxation of the glass in our DFT code, 6 runs (110 atoms): 117 to 290 s each on 16 vCPUs (AMD EPYC).", "levels of the glass in our DFT code, once with HSE06 and twice with dielectric-dependent PBE0, 6 runs (110 atoms): 220 to 383 s each on 16 vCPUs (AMD EPYC, Intel Xeon).", "melt and quench of the insulator on the channel with PET-MAD, 10 runs (250 atoms): 653 to 1,737 s each on 16 vCPUs (AMD EPYC, Intel Xeon).", "r²SCAN relaxation of the stack in our DFT code, 10 runs (250 atoms): 226 to 835 s each on 16 vCPUs (AMD EPYC, Intel Xeon)."]}